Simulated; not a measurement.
{"formula": "AuIrSe2", "space_group": "R-3m", "property": "elastic stiffness", "method": {"name": "r²SCAN, from the stresses under strains of about 1% with the atoms relaxed, at 0 K", "program": "dft", "known_error": "In our tests of r²SCAN on semiconductors and insulators without moments, the bulk modulus was typically 6% from the measured one (167 crystals), and the shear modulus 4%, mostly too high (57)."}, "notes": ["The constants are the independent ones, in Voigt's notation, with x along a and y in the plane of a and b.", "The first three moduli are a polycrystal's, as Hill's means of Reuss's and Voigt's bounds, and they give the sound speeds and the Debye temperature. The hydrostatic bulk modulus is a single crystal's, in the limit of zero pressure. The minimum conductivity is Cahill's estimate of what vibrations alone would carry in the same solid fully disordered, at high temperature, and isn't the crystal's.", "An elastically stable crystal can still have unstable vibrations.", "The values leave out spin–orbit coupling."], "caution": "Some of these results are doubtful; see the notes after them.", "structure": {"cell": {"a": 3.751, "c": 21.899}, "sites": [["Au", "3a", 0, 0, 0], ["Ir", "3b", 0, 0, 0.5], ["Se", "6c", 0, 0, 0.1107]], "relaxed_in": "r²SCAN", "starting_structure": "a calculated one from the Alexandria database"}, "values": {"bulk_modulus_GPa": 106, "shear_modulus_GPa": 30.9, "young_modulus_GPa": 84.5, "poisson_ratio": 0.37, "elastically_stable": true, "elastic_constants_GPa": {"C11": 144, "C12": 58.9, "C13": 80.8, "C33": 283, "C44": 14.0, "C14": -1.2}, "density_g_per_cm3": 10.2, "hydrostatic_bulk_modulus_GPa": 99.6, "bulk_modulus_bounds_GPa": [99.6, 113], "shear_modulus_bounds_GPa": [24.3, 37.5], "universal_anisotropy_index": 2.9, "bulk_over_shear_modulus": 3.43, "young_moduli_along_x_y_z_GPa": [110, 110, 219], "linear_compressibilities_along_x_y_z_per_TPa": [4.55, 4.55, 0.93], "longitudinal_sound_speed_km_per_s": 3.8, "transverse_sound_speed_km_per_s": 1.74, "mean_sound_speed_km_per_s": 1.96, "debye_temperature_K": 208, "minimum_lattice_thermal_conductivity_W_per_m_K": 0.51}, "ground_state": {"method": "r²SCAN", "program": "dft", "energy_above_hull_meV_per_atom": 36, "magnetic_order": "none"}, "notes_on_the_results": {"notes": ["The crystal is so anisotropic that its polycrystal's shear modulus, and what follows from that, is only a rough guide.", "The remaining notes are on the crystal's structure and ground state.", "At its size, the gap in r²SCAN is typically 20 to 40% too narrow, by our tests, and can be under half the real one."]}, "run_times": {"this_property": ["r²SCAN relaxation in a fixed cell for the elastic constants, 4 runs (4 atoms, 722 k-points): from 12 s to 21 s (both of those: 3 steps) on 16 vCPUs (Intel Xeon), summing to 57 s.", "r²SCAN relaxation in a fixed cell for the elastic constants (4 atoms, 722 k-points, 3 steps): 9 s on 4 vCPUs (AMD EPYC).", "Together these used 16 vCPU-minutes."]}}